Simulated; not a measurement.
{"material": "amorphous SiO₂/largely crystalline HfO₂ with an oxide layer of 75% La and 25% Dy", "family": "dipole layers between amorphous silica and largely crystalline hafnia", "design": {"dopant": "La", "codopant": "Dy", "share": 25}, "added_cations_1e14_per_cm2": {"Dy": 1.81, "La": 5.44}, "method": "Learned potentials made this structure. NEP89 quenched the two films, and PET-MAD relaxed them, and then, with every mass set to 25 u, melted the middle of the stack at 5000 K, held it at 3200 K for 4.5 ps, cooled it to 1400 K in 9 ps and then to 100 K, and relaxed it. r²SCAN in our DFT code at 500 eV (PAW, Γ point, dipole correction) then relaxed it for up to 12 steps, towards 0.12 eV/Å. Atoms tagged 0 stayed where the potentials put them, and those tagged 2 moved as one body. The undoped stacks' and crystalline oxides' values were calculated beforehand in our DFT code, with the same PAW files. A threshold shift is the vacuum step of a blank, which is the same stack with a layer of HfO₂, less this stack's. The learned potential is poor for open 4f shells, so it melted Y in place of Dy, and only the DFT relaxation tells the two apart. There Dy is trivalent, with its 4f electrons held in the core, so their levels are left out of the gap.", "check_against_measurements": "This method missed its check: for six elements, differences between mean shifts were 0.32 V off, where 0.25 was allowed and predicting no change gives 0.44. That supports a large change's direction, and not its size. The other quantities are unchecked. Measured with Dy alone, in other stacks: about −0.25 V from a 1 nm cap, of which an unknown share reached the interface (Van Elshocht et al., Journal of Vacuum Science and Technology B 27, 209, 2009).", "limits": "There is no silicon channel, gate metal or fixed charge, and the layer was put at the interface by hand. The potentials have no explicit long-range electrostatics. PET-MAD's energies favour large dipoles more than r²SCAN's do, so it probably exaggerates differences between layers. The slab's free faces can set its gap. The melt's height is fixed by an assumed volume for each oxide, which the added thickness mostly repeats.", "note": "This is one small glass. Its step scatters from glass to glass by 0.6 to 1.2 V, depending on the layer, so only the mean of many is a prediction. A state's shares are as our DFT code divides it among the atoms, and another division would give other shares.", "caution": "Some of these results are doubtful; see the notes after them.", "zero_of_the_shifts": "The blank only adds HfO₂ to HfO₂, which should shift nothing, yet its vacuum step lies 0.26 ± 0.05 V from that of the stack with no layer, for an unknown cause. So the zero of these shifts is unsure by about that much, and those from the blank were mostly more negative than the measured ones.", "threshold_shift_of_all_cells_V": {"mean": -0.62, "standard_error": 0.06, "cells": 127, "mean_from_the_stack_with_no_layer": -0.359}, "r2SCAN": {"vacuum_step_hafnia_less_silica_eV": -0.196, "slab_gap_eV": 3.978, "highest_filled_state_shares": {"O": 0.95, "Si": 0.0, "Hf": 0.05, "La": 0.0, "Dy": 0.0}, "lowest_empty_state_shares": {"O": 0.5, "Si": 0.04, "Hf": 0.25, "La": 0.2, "Dy": 0.02}, "threshold_shift_V": -0.572, "largest_force_left_eV_per_angstrom": 0.906, "dopants": {"Dy": {"effective_coordination_number": 5.45, "oxygen_bond_angstrom": 2.285, "share_of_its_oxygens_on_Si": 0.17, "share_of_its_oxygens_on_Hf": 1.0}, "La": {"effective_coordination_number": 5.48, "oxygen_bond_angstrom": 2.413, "share_of_its_oxygens_on_Si": 0.4, "share_of_its_oxygens_on_Hf": 0.73}}, "Si_O_Si_bridges": 43, "oxygens_on_one_Si": 10, "O_O_bonds": 0}, "structure_from_the_learned_potentials": {"cell_angstrom": [10.5, 10.5, 29.0], "elements": "O Si Si O O Si Si O O Si O O O O O O Si Si O O O O O Si O O O O O Si O O Si Si Si O O O O O Si O Si O O Si O Si O O O O O O Si Si Si O Si O Si O O O O O Si Si Si O O O O O Hf O O O O O Hf O Hf O Hf O O O O Hf O O O O O Hf O Hf Hf O Hf O O Hf Hf O O O O Hf O O Hf O O Hf Hf O Hf Hf O Hf Hf O O O Hf O O O O Hf O Hf O O Hf Hf O O O O O O La La O Dy O O O O La La O La O O O O O O Dy La", "tags": "10001001011011011111001100001111101001110010110010011001110010110010011122221221212122121122222112222121121211221221121211111121211221122211111111111111111111111111", "positions_angstrom": [[2.173, 6.222, 10.503], [0.858, 0.258, 6.424], [0.683, 7.931, 6.076], [0.767, 7.976, 7.706], [7.954, 2.824, 13.167], [5.648, 7.048, 6.331], [1.409, 3.101, 6.489], [4.612, 6.272, 12.398], [6.904, 7.275, 5.278], [1.328, 2.262, 12.064], [0.042, 9.282, 12.019], [8.52, 2.298, 7.952], [5.226, 2.919, 11.59], [1.904, 2.91, 13.407], [2.857, 6.079, 7.796], [3.629, 1.72, 9.732], [2.416, 3.83, 14.687], [5.064, 1.735, 10.546], [9.098, 7.318, 11.17], [1.87, 9.138, 10.112], [10.346, 3.455, 6.231], [1.143, 9.414, 5.542], [2.655, 2.829, 15.914], [9.356, 8.91, 10.939], [4.306, 6.373, 5.675], [8.108, 4.556, 6.73], [7.948, 8.412, 7.363], [8.141, 2.042, 5.478], [8.01, 9.752, 11.31], [7.482, 2.506, 9.172], [9.019, 4.673, 11.512], [1.807, 0.745, 11.827], [5.427, 6.83, 11.157], [8.178, 8.204, 5.742], [6.429, 9.65, 10.895], [1.36, 10.481, 7.947], [1.685, 6.778, 5.548], [1.64, 3.099, 10.719], [6.361, 9.312, 9.344], [2.622, 8.917, 12.692], [8.206, 0.493, 6.032], [6.148, 6.028, 7.479], [8.895, 3.068, 11.848], [6.993, 0.261, 7.127], [2.112, 8.446, 16.772], [1.652, 9.656, 11.651], [1.627, 2.932, 8.076], [8.802, 3.104, 6.555], [9.902, 9.298, 9.478], [5.395, 8.51, 7.06], [6.852, 3.969, 8.981], [8.323, 2.353, 10.542], [4.646, 6.68, 9.759], [9.749, 0.4, 6.546], [2.838, 5.842, 6.202], [2.61, 2.968, 9.411], [8.37, 5.947, 10.705], [6.818, 5.948, 11.206], [6.639, 9.308, 7.795], [1.596, 1.596, 5.856], [7.758, 1.778, 14.481], [2.412, 4.269, 5.916], [5.859, 8.333, 11.649], [6.192, 1.575, 9.353], [9.667, 7.594, 5.553], [8.064, 9.692, 5.037], [3.243, 5.861, 9.369], [0.899, 9.18, 8.797], [7.376, 5.182, 8.047], [8.407, 5.937, 9.08], [10.23, 2.312, 12.27], [3.571, 4.261, 9.375], [4.32, 6.471, 22.151], [3.99, 8.22, 23.962], [2.841, 9.971, 23.536], [6.798, 4.721, 23.916], [5.428, 4.791, 20.226], [9.243, 8.224, 23.96], [6.841, 9.974, 21.957], [4.233, 9.647, 18.158], [0.177, 1.221, 22.43], [0.614, 8.055, 20.238], [5.434, 4.72, 22.438], [0.979, 0.112, 14.906], [2.844, 2.971, 23.534], [1.546, 4.726, 23.912], [6.221, 8.275, 16.592], [6.847, 6.465, 21.955], [6.554, 5.161, 15.544], [8.59, 0.924, 18.075], [4.317, 2.971, 22.143], [4.316, 9.974, 22.152], [9.568, 6.475, 22.147], [1.545, 1.221, 23.902], [9.242, 4.726, 23.963], [1.627, 6.363, 19.87], [8.055, 2.881, 18.475], [8.097, 6.471, 23.54], [5.432, 1.223, 22.441], [9.24, 1.217, 23.958], [8.095, 2.972, 23.545], [0.371, 1.245, 20.292], [1.592, 2.975, 21.95], [1.357, 2.866, 19.66], [7.154, 3.547, 16.584], [6.847, 2.972, 21.958], [5.595, 1.456, 20.234], [9.568, 2.975, 22.154], [6.719, 0.728, 17.436], [4.24, 7.839, 17.216], [9.561, 9.971, 22.141], [6.801, 8.221, 23.908], [1.155, 6.631, 16.267], [1.592, 9.968, 21.949], [1.596, 6.471, 21.95], [6.59, 3.162, 19.876], [9.424, 4.874, 18.677], [3.986, 1.226, 23.962], [4.118, 5.034, 18.32], [2.844, 6.47, 23.538], [5.77, 8.076, 20.336], [6.776, 6.442, 19.812], [2.499, 9.298, 14.86], [8.754, 2.206, 15.735], [3.31, 6.997, 19.055], [0.122, 3.212, 18.098], [0.182, 4.725, 22.435], [2.732, 4.411, 19.562], [1.548, 8.223, 23.907], [0.563, 6.069, 18.139], [8.244, 6.758, 18.501], [8.095, 9.97, 23.538], [6.798, 1.225, 23.917], [7.683, 6.779, 16.391], [2.334, 1.591, 18.391], [3.988, 4.717, 23.957], [0.181, 8.225, 22.432], [5.43, 8.222, 22.438], [0.284, 4.703, 20.311], [8.653, 4.856, 16.8], [5.64, 6.345, 18.062], [7.98, 4.745, 20.102], [8.269, 10.268, 19.487], [7.72, 7.683, 14.508], [1.402, 9.929, 19.208], [9.643, 9.031, 14.59], [9.691, 7.365, 16.191], [6.156, 9.987, 19.498], [10.327, 0.196, 17.417], [4.024, 7.87, 15.101], [1.144, 7.668, 14.421], [7.799, 0.223, 14.174], [4.373, 1.259, 17.034], [5.88, 9.061, 14.387], [6.334, 2.425, 15.025], [2.335, 6.355, 12.806], [5.424, 0.316, 11.369], [3.658, 4.622, 14.075], [3.156, 5.865, 16.802], [5.516, 3.472, 17.894], [4.045, 0.04, 15.134], [1.256, 4.958, 14.964], [0.677, 1.866, 16.345], [5.763, 4.36, 13.332]]}, "structure_after_r2SCAN": {"cell_angstrom": [10.5, 10.5, 29.0], "elements": "O Si Si O O Si Si O O Si O O O O O O Si Si O O O O O Si O O O O O Si O O Si Si Si O O O O O Si O Si O O Si O Si O O O O O O Si Si Si O Si O Si O O O O O Si Si Si O O O O O Hf O O O O O Hf O Hf O Hf O O O O Hf O O O O O Hf O Hf Hf O Hf O O Hf Hf O O O O Hf O O Hf O O Hf Hf O Hf Hf O Hf Hf O O O Hf O O O O Hf O Hf O O Hf Hf O O O O O O La La O Dy O O O O La La O La O O O O O O Dy La", "tags": "10001001011011011111001100001111101001110010110010011001110010110010011122221221212122121122222112222121121211221221121211111121211221122211111111111111111111111111", "positions_angstrom": [[2.014, 6.161, 10.396], [0.858, 0.258, 6.424], [0.683, 7.931, 6.076], [0.767, 7.976, 7.706], [7.789, 2.769, 12.97], [5.648, 7.048, 6.331], [1.409, 3.101, 6.489], [4.403, 6.204, 12.312], [6.904, 7.275, 5.278], [1.252, 2.121, 12.118], [-0.056, 9.216, 11.975], [8.52, 2.298, 7.952], [5.141, 2.884, 11.341], [1.628, 2.486, 13.632], [2.857, 6.079, 7.796], [3.532, 1.646, 9.593], [2.114, 3.682, 14.658], [4.988, 1.664, 10.354], [9.013, 7.288, 11.165], [1.835, 9.066, 10.119], [10.346, 3.455, 6.231], [1.143, 9.414, 5.542], [2.373, 2.864, 16.034], [9.293, 8.874, 10.868], [4.306, 6.373, 5.675], [8.108, 4.556, 6.73], [7.948, 8.412, 7.363], [8.141, 2.042, 5.478], [7.956, 9.7, 11.254], [7.402, 2.467, 9.104], [8.9, 4.625, 11.409], [1.723, 0.636, 11.756], [5.286, 6.858, 11.168], [8.178, 8.204, 5.742], [6.364, 9.602, 10.902], [1.36, 10.481, 7.947], [1.685, 6.778, 5.548], [1.745, 3.058, 10.877], [6.355, 9.256, 9.339], [2.455, 8.742, 12.712], [8.206, 0.493, 6.032], [6.148, 6.028, 7.479], [8.796, 3.017, 11.72], [6.993, 0.261, 7.127], [1.578, 8.051, 16.693], [1.556, 9.542, 11.661], [1.627, 2.932, 8.076], [8.802, 3.104, 6.555], [9.874, 9.292, 9.429], [5.395, 8.51, 7.06], [6.852, 3.969, 8.981], [8.209, 2.226, 10.471], [4.541, 6.729, 9.744], [9.749, 0.4, 6.546], [2.838, 5.842, 6.202], [2.577, 2.96, 9.441], [8.25, 5.942, 10.684], [6.694, 5.968, 11.175], [6.639, 9.308, 7.795], [1.596, 1.596, 5.856], [7.439, 1.633, 14.117], [2.412, 4.269, 5.916], [5.726, 8.337, 11.671], [6.082, 1.562, 9.132], [9.667, 7.594, 5.553], [8.064, 9.692, 5.037], [3.187, 5.851, 9.359], [0.899, 9.18, 8.797], [7.376, 5.182, 8.047], [8.365, 5.976, 9.067], [10.156, 2.312, 12.146], [3.535, 4.253, 9.388], [3.68, 5.725, 21.81], [3.35, 7.474, 23.621], [2.201, 9.224, 23.195], [6.158, 3.975, 23.574], [4.793, 4.035, 19.923], [8.603, 7.477, 23.618], [6.201, 9.228, 21.615], [3.87, 9.096, 18.064], [-0.463, 0.475, 22.088], [-0.058, 7.263, 19.9], [4.794, 3.974, 22.096], [0.675, -0.2, 14.616], [2.204, 2.224, 23.192], [0.906, 3.98, 23.571], [5.909, 7.835, 16.974], [6.207, 5.719, 21.613], [6.078, 4.948, 15.27], [8.016, 0.572, 17.349], [3.677, 2.225, 21.802], [3.676, 9.227, 21.81], [8.928, 5.728, 21.805], [0.905, 0.475, 23.561], [8.602, 3.98, 23.621], [1.059, 5.637, 19.551], [7.385, 2.399, 18.027], [7.457, 5.725, 23.198], [4.792, 0.477, 22.099], [8.6, 0.47, 23.616], [7.455, 2.226, 23.203], [-0.279, 0.566, 20.005], [0.952, 2.229, 21.608], [0.66, 2.158, 19.322], [6.54, 3.267, 16.228], [6.207, 2.225, 21.616], [5.141, 0.702, 19.702], [8.928, 2.229, 21.812], [6.217, 0.14, 16.726], [3.808, 7.287, 17.186], [8.921, 9.225, 21.8], [6.161, 7.474, 23.566], [0.651, 6.275, 16.046], [0.952, 9.222, 21.608], [0.956, 5.724, 21.608], [6.019, 2.522, 19.538], [8.821, 4.269, 18.38], [3.346, 0.479, 23.62], [3.38, 4.323, 17.73], [2.204, 5.724, 23.196], [5.198, 7.387, 19.972], [6.107, 5.7, 19.499], [2.154, 8.959, 14.85], [8.312, 1.986, 15.443], [2.753, 6.204, 18.757], [-0.613, 2.472, 17.795], [-0.458, 3.979, 22.094], [2.118, 3.603, 19.073], [0.908, 7.477, 23.565], [0.046, 5.38, 17.798], [7.706, 6.164, 18.379], [7.455, 9.224, 23.197], [6.158, 0.479, 23.576], [7.278, 6.453, 16.266], [1.447, 0.875, 17.885], [3.348, 3.97, 23.615], [-0.459, 7.478, 22.09], [4.79, 7.476, 22.096], [-0.301, 3.987, 19.969], [8.136, 4.476, 16.511], [5.034, 5.544, 17.735], [7.396, 4.051, 19.824], [8.028, 9.758, 18.767], [7.211, 7.624, 14.583], [0.011, 9.198, 18.715], [9.272, 8.825, 14.437], [9.258, 7.092, 16.114], [5.922, 9.19, 19.084], [9.602, -0.28, 16.577], [3.799, 7.733, 15.17], [0.773, 7.375, 14.264], [7.489, 0.079, 13.812], [3.716, 0.752, 17.341], [5.598, 9.277, 14.909], [5.97, 2.225, 14.566], [2.107, 6.171, 12.657], [5.357, 0.311, 11.218], [3.307, 4.368, 13.866], [2.646, 5.578, 16.355], [4.951, 2.887, 17.539], [3.464, -0.085, 15.263], [0.813, 4.653, 14.709], [0.348, 1.492, 15.972], [5.495, 4.277, 13.066]]}, "notes_on_the_results": {"known_limit": "Where our DFT code holds a lanthanide's 4f shell in the core, it uses pslibrary's PAW files with an added f projector. That projector was set by agreement with VASP, so a repeat in VASP isn't wholly independent. "}, "run_times": ["melt and quench of 2 cells with the learned potential PET-MAD, 64 runs (164 atoms): 2,838 to 6,521 s each on 4 vCPUs (AMD EPYC, Intel Xeon).", "r²SCAN relaxation in our DFT code, 127 runs (164 atoms): 148 to 838 s each on 16 vCPUs (AMD EPYC, Intel Xeon).", "HSE06 single point in our DFT code, 4 runs (164 atoms): 502 to 893 s each on 16 vCPUs (AMD EPYC, Intel Xeon)."]}